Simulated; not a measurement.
{"formula": "Fe3ZnSb8", "space_group": "P2/m", "property": "orbital make-up of the electronic states", "method": {"name": "r²SCAN, with Löwdin's projections of the states", "program": "our DFT code", "known_error": "In our tests on 61 crystals, our DFT code and VASP agreed within 0.05 eV on a centre and 1 point on a share nine times in ten, but another choice of orbitals often changes a share by 10 to 60% of itself, and typically moves a centre by 0.1 eV, or by 0.3 for an early metal's d and 0.7 for a metal's p."}, "notes": ["Our DFT code projects the states on free atoms' orbitals, made orthogonal by Löwdin's method, and our own script averages over energy, so counts and shares are approximate.", "A shell's centre is the mean energy of the middle 80% of its filled states, over all its element's atoms, and its marks are the means around their 10% and 90% points. Its count includes its share of the bonds, so a formally empty shell has one too.", "In our tests against measurement (in arXiv:1505.05245 and arXiv:2007.11150), r²SCAN put the d states of Zn and Cd 1.6 to 3.2 eV too high.", "Energies are from the Fermi level, and states are counted down to −12 eV, or −17 for Zn 3d, Sb 5s and Sb 5p. A shell may have gaps between its marks, so its centre is a mean and needn't be a level. Weight in a distant band can pull a mark far out, and the centre too.", "Densities of states are of both spins, and are converged to about 5%, except beside narrow peaks and in dips. Those at the Fermi level are averaged over about 0.1 eV, so beside a steep edge they take in its tail.", "The rest of the states lies in shells that aren't named, such as most elements' outer s, or in no orbital, as between the atoms. Most metals' empty p shells aren't projected on, so their neighbours' counts and shares take in part of that weight.", "These states are calculated without spin–orbit coupling, which would split Sb 5p.", "The remaining notes are on the crystal's structure and ground state.", "r²SCAN puts the magnetic metals Cr, Fe and Co too low in energy beside many of their compounds, so one that has been made can seem unstable, most of all where that element is among its competing phases.", "r²SCAN can give a metal moments that are too large, or that the real one lacks, and can choose the wrong order."], "values": {"filled_shells": {"Fe 3d": {"electrons_per_atom": 6.9, "centre_eV": -2.18, "lower_mark_eV": -3.9, "upper_mark_eV": -0.6}, "Zn 3d": {"electrons_per_atom": 10.0, "centre_eV": -7.67, "lower_mark_eV": -8.0, "upper_mark_eV": -7.5}, "Sb 5s": {"electrons_per_atom": 1.8, "centre_eV": -9.44, "lower_mark_eV": -11.6, "upper_mark_eV": -4.8}, "Sb 5p": {"electrons_per_atom": 3.4, "centre_eV": -3.22, "lower_mark_eV": -7.1, "upper_mark_eV": -1.0}}, "states_at_the_fermi_level_per_eV_per_atom": 0.33, "mean_states_per_eV_per_atom_in_ranges_from_the_fermi_level": {"−1.5 to 0 eV": 0.66, "−0.3 to 0 eV": 0.42, "0 to 0.3 eV": 0.38, "0 to 1.5 eV": 0.56}, "shares_at_the_fermi_level_percent": {"Fe 3d": 45, "Sb 5p": 45, "Sb 5s": 4, "the rest": 5}, "states_at_the_fermi_level_per_eV_per_atom_of_its_element": {"Fe 3d": 0.6, "Zn 3d": 0.019, "Sb 5s": 0.021, "Sb 5p": 0.22}}, "structure": {"cell": {"a": 5.786, "b": 3.441, "c": 13.227, "beta": 90.33}, "sites": [["Fe", "1a", 0, 0, 0], ["Fe", "2n", 0.4904, 0.5, 0.7547], ["Zn", "1c", 0, 0, 0.5], ["Sb", "2m", 0.1946, 0, 0.6918], ["Sb", "2m", 0.2079, 0, 0.1776], ["Sb", "2n", 0.3018, 0.5, 0.9302], ["Sb", "2n", 0.3335, 0.5, 0.4208]], "relaxed_in": "r²SCAN", "starting_structure": "a calculated one, made by putting other elements into a structure from the Materials Project or the Crystallography Open Database and relaxing it with the learned potential PET-OMat"}, "ground_state": {"method": "r²SCAN", "program": "our DFT code", "energy_above_hull_meV_per_atom": 114, "magnetic_order": "ferrimagnetic"}, "notes_on_the_results": {"notes": ["Within 1.5 eV of the Fermi level the density of states, per eV and atom and averaged over about 0.1 eV, is highest (0.97) at the lower end of that range. Within 1.5 eV of the Fermi level it is lowest (0.33) at +0.05 eV.", "The remaining notes are on the crystal's structure and ground state.", "Spin–orbit coupling takes the ground state's density of states at the Fermi level from 0.33 to 0.26 per eV per atom."]}, "run_times": {"this_property": ["Our DFT code, r²SCAN single point with density of states (12 atoms, 180 k-points, 1,140-point k-mesh for the density of states, spin-polarised): 2.2 min on 16 vCPUs (AMD EPYC)."]}}